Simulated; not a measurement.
{"series": "Core levels after a step on hydroxylated monoclinic HfO₂(-111), with 2.3 terminal OH and 2.3 bridging OH per nm²: a precursor of Zr binds at O–H and loses NMe₂ as HNMe₂", "what_changes": "the rest of the precursor", "about": "These values are gathered from the members' own records, and the series may have further members that aren't given here. A pair of members is compared in the methods that have both. The methods disagree on it if two put it in opposite orders, each by more than any stated margin, and it's otherwise too close to tell if one is within that margin. Signs are counted likewise. A percentage is null where the mean size is within the margin. Agreement between methods doesn't show that they're right.", "quantities": [{"quantity": "Zr 3d5/2 binding energy from the clean face's vacuum level, in eV", "methods_and_checks": ["Plane-wave PAW DFT in VASP 6.6.1, as the difference of total energies with and without a core hole, corrected on a surface for the hole's periodic images. Each functional takes the same structure, which r²SCAN+rVV10 in our DFT code relaxed, mostly from a learned potential's proposal. Each element's binding energies are tied to one measured line, so the functionals' agreement on their size shows little, and it's their changes between members that test them. The runs have a frozen core, and on our test molecules r²SCAN's 2p shifts of Al, Si, P and S were on average 6 to 7% larger than all-electron PySCF's, by up to 0.6 eV, and some metals' were off by as large a share or more. A small shift whose initial- and final-state parts nearly cancel can be off by a larger one. A member with unlike atoms of an element gives the sort that its note names. Unless the quantity names an element, that atom can be of another element from one member to the next, as the one that binds comes first. Outside metals each face has its own zero, its vacuum level, so a change of binding energy between faces includes that of their potentials, and spectra wouldn't show it as it stands. Members can differ in their site and coverage, and their own records have the known errors."], "members": [{"member": "Zr(NMe₂)₄", "note": "3d5/2 of Zr in C6H18N3Zr, bonded to 3 N, and to 2 O of the surface; its sort is unchecked against measurements", "r²SCAN": 185.75, "HSE06": 185.76, "PBEsol": 185.45}, {"member": "ZrCp(NMe₂)₃", "note": "3d5/2 of Zr in C9H17N2Zr, bonded to 2 N and 5 C, and to 2 O of the surface; its sort is unchecked against measurements", "r²SCAN": 186.1, "HSE06": 186.07, "PBEsol": 185.81}], "agreement": {"margin": 0.1, "all methods": {"on_each_member's_sign": {"agree": 2, "disagree": 0}, "on_each_pair's_order": {"agree": 1, "disagree": 0}}, "HSE06 against r²SCAN": {"on_each_member's_sign": {"agree": 2, "disagree": 0}, "on_each_pair's_order": {"agree": 1, "disagree": 0}, "mean_difference": -0.01, "mean_absolute_difference_as_percent_of_the_mean_size": 0.0, "mean_absolute_difference_in_changes_between_members_as_percent_of_their_mean_size": 11.4}, "PBEsol against r²SCAN": {"on_each_member's_sign": {"agree": 2, "disagree": 0}, "on_each_pair's_order": {"agree": 1, "disagree": 0}, "mean_difference": -0.295, "mean_absolute_difference_as_percent_of_the_mean_size": 0.2, "mean_absolute_difference_in_changes_between_members_as_percent_of_their_mean_size": 2.9}}}, {"quantity": "N 1s binding energy from the clean face's vacuum level, in eV", "methods_and_checks": ["Plane-wave PAW DFT in VASP 6.6.1, as the difference of total energies with and without a core hole, corrected on a surface for the hole's periodic images. Each functional takes the same structure, which r²SCAN+rVV10 in our DFT code relaxed, mostly from a learned potential's proposal. Each element's binding energies are tied to one measured line, so the functionals' agreement on their size shows little, and it's their changes between members that test them. The runs have a frozen core, and on our test molecules r²SCAN's 2p shifts of Al, Si, P and S were on average 6 to 7% larger than all-electron PySCF's, by up to 0.6 eV, and some metals' were off by as large a share or more. A small shift whose initial- and final-state parts nearly cancel can be off by a larger one. A member with unlike atoms of an element gives the sort that its note names. Unless the quantity names an element, that atom can be of another element from one member to the next, as the one that binds comes first. Outside metals each face has its own zero, its vacuum level, so a change of binding energy between faces includes that of their potentials, and spectra wouldn't show it as it stands. Members can differ in their site and coverage, and their own records have the known errors."], "members": [{"member": "Zr(NMe₂)₄", "note": "1s of N in C6H18N3Zr, bonded to 2 C and Zr, and to Hf of the surface; its sort is unchecked against measurements", "r²SCAN": 403.03, "HSE06": 403.13, "PBEsol": 403.18}, {"member": "ZrCp(NMe₂)₃", "note": "1s of N in C9H17N2Zr, bonded to 2 C and Zr, and to Hf of the surface; its sort is unchecked against measurements", "r²SCAN": 403.02, "HSE06": 403.12, "PBEsol": 403.18}], "agreement": {"margin": 0.1, "all methods": {"on_each_member's_sign": {"agree": 2, "disagree": 0}, "on_each_pair's_order": {"agree": 0, "disagree": 0, "too_close_to_tell": 1}}, "HSE06 against r²SCAN": {"on_each_member's_sign": {"agree": 2, "disagree": 0}, "on_each_pair's_order": {"agree": 0, "disagree": 0, "too_close_to_tell": 1}, "mean_difference": 0.1, "mean_absolute_difference_as_percent_of_the_mean_size": 0.0, "mean_absolute_difference_in_changes_between_members_as_percent_of_their_mean_size": null}, "PBEsol against r²SCAN": {"on_each_member's_sign": {"agree": 2, "disagree": 0}, "on_each_pair's_order": {"agree": 0, "disagree": 0, "too_close_to_tell": 1}, "mean_difference": 0.155, "mean_absolute_difference_as_percent_of_the_mean_size": 0.0, "mean_absolute_difference_in_changes_between_members_as_percent_of_their_mean_size": null}}}, {"quantity": "C 1s binding energy from the clean face's vacuum level, in eV", "methods_and_checks": ["Plane-wave PAW DFT in VASP 6.6.1, as the difference of total energies with and without a core hole, corrected on a surface for the hole's periodic images. Each functional takes the same structure, which r²SCAN+rVV10 in our DFT code relaxed, mostly from a learned potential's proposal. Each element's binding energies are tied to one measured line, so the functionals' agreement on their size shows little, and it's their changes between members that test them. The runs have a frozen core, and on our test molecules r²SCAN's 2p shifts of Al, Si, P and S were on average 6 to 7% larger than all-electron PySCF's, by up to 0.6 eV, and some metals' were off by as large a share or more. A small shift whose initial- and final-state parts nearly cancel can be off by a larger one. A member with unlike atoms of an element gives the sort that its note names. Unless the quantity names an element, that atom can be of another element from one member to the next, as the one that binds comes first. Outside metals each face has its own zero, its vacuum level, so a change of binding energy between faces includes that of their potentials, and spectra wouldn't show it as it stands. Members can differ in their site and coverage, and their own records have the known errors."], "members": [{"member": "Zr(NMe₂)₄", "note": "1s of C in C6H18N3Zr, bonded to 3 H and N; its sort is unchecked against measurements", "r²SCAN": 290.71, "HSE06": 290.74, "PBEsol": 290.68}, {"member": "ZrCp(NMe₂)₃", "note": "1s of C in C9H17N2Zr, bonded to 3 H and N; its sort is unchecked against measurements", "r²SCAN": 290.24, "HSE06": 290.29, "PBEsol": 290.18}], "agreement": {"margin": 0.1, "all methods": {"on_each_member's_sign": {"agree": 2, "disagree": 0}, "on_each_pair's_order": {"agree": 1, "disagree": 0}}, "HSE06 against r²SCAN": {"on_each_member's_sign": {"agree": 2, "disagree": 0}, "on_each_pair's_order": {"agree": 1, "disagree": 0}, "mean_difference": 0.04, "mean_absolute_difference_as_percent_of_the_mean_size": 0.0, "mean_absolute_difference_in_changes_between_members_as_percent_of_their_mean_size": 4.3}, "PBEsol against r²SCAN": {"on_each_member's_sign": {"agree": 2, "disagree": 0}, "on_each_pair's_order": {"agree": 1, "disagree": 0}, "mean_difference": -0.045, "mean_absolute_difference_as_percent_of_the_mean_size": 0.0, "mean_absolute_difference_in_changes_between_members_as_percent_of_their_mean_size": 6.4}}}, {"quantity": "shift from the substrate's own line, of a surface atom that the species has changed, in eV", "methods_and_checks": ["Plane-wave PAW DFT in VASP 6.6.1, as the difference of total energies with and without a core hole, corrected on a surface for the hole's periodic images. Each functional takes the same structure, which r²SCAN+rVV10 in our DFT code relaxed, mostly from a learned potential's proposal. Each element's binding energies are tied to one measured line, so the functionals' agreement on their size shows little, and it's their changes between members that test them. The runs have a frozen core, and on our test molecules r²SCAN's 2p shifts of Al, Si, P and S were on average 6 to 7% larger than all-electron PySCF's, by up to 0.6 eV, and some metals' were off by as large a share or more. A small shift whose initial- and final-state parts nearly cancel can be off by a larger one. A member with unlike atoms of an element gives the sort that its note names. Unless the quantity names an element, that atom can be of another element from one member to the next, as the one that binds comes first. Outside metals each face has its own zero, its vacuum level, so a change of binding energy between faces includes that of their potentials, and spectra wouldn't show it as it stands. Members can differ in their site and coverage, and their own records have the known errors."], "members": [{"member": "Zr(NMe₂)₄", "note": "4f7/2 of surface Hf bonded to 6 O, and to N of the species; its sort is unchecked against measurements", "r²SCAN": -0.04, "HSE06": -0.01, "PBEsol": -0.06}, {"member": "ZrCp(NMe₂)₃", "note": "4f7/2 of surface Hf bonded to 6 O, and to N of the species; its sort is unchecked against measurements", "r²SCAN": 0.0, "HSE06": 0.02, "PBEsol": -0.01}], "agreement": {"margin": 0.1, "all methods": {"on_each_member's_sign": {"agree": 0, "disagree": 0, "too_close_to_tell": 2}, "on_each_pair's_order": {"agree": 0, "disagree": 0, "too_close_to_tell": 1}}, "HSE06 against r²SCAN": {"on_each_member's_sign": {"agree": 0, "disagree": 0, "too_close_to_tell": 2}, "on_each_pair's_order": {"agree": 0, "disagree": 0, "too_close_to_tell": 1}, "mean_difference": 0.025, "mean_absolute_difference_as_percent_of_the_mean_size": null, "mean_absolute_difference_in_changes_between_members_as_percent_of_their_mean_size": null}, "PBEsol against r²SCAN": {"on_each_member's_sign": {"agree": 0, "disagree": 0, "too_close_to_tell": 2}, "on_each_pair's_order": {"agree": 0, "disagree": 0, "too_close_to_tell": 1}, "mean_difference": -0.015, "mean_absolute_difference_as_percent_of_the_mean_size": null, "mean_absolute_difference_in_changes_between_members_as_percent_of_their_mean_size": null}}}]}